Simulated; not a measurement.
{"formula": "Sc6Ni5Ir", "space_group": "Cmmm", "property": "Mössbauer parameters", "of": {"nucleus": "193Ir"}, "method": {"name": "r²SCAN", "program": "dft", "known_error": "These runs use's own PAW data, which differ from the ground state's."}, "notes": ["Spin–orbit coupling is left out, which can move the gradients at and beside Ir. In our tests it moved some heavy elements' by next to nothing, and Bi's in Bi₂Se₃ by over half."], "structure": {"cell": {"a": 4.475, "b": 13.419, "c": 6.31}, "sites": [["Sc", "4k", 0, 0, 0.2476], ["Sc", "8n", 0, 0.3323, 0.2488], ["Ni", "2b", 0.5, 0, 0], ["Ni", "4i", 0, 0.1656, 0], ["Ni", "4j", 0, 0.1662, 0.5], ["Ir", "2c", 0.5, 0, 0.5]], "relaxed_in": "r²SCAN", "starting_structure": "a calculated one from the Alexandria database"}, "values": {"sites": {"Ir": {"isomer_shift_mm_per_s": 2.3, "quadrupole_splitting_mm_per_s": -0.08, "Vzz_1e21_V_per_m2": -0.52, "asymmetry": 0.44, "Vzz_axis": "along b"}}}, "ground_state": {"method": "r²SCAN", "program": "dft", "energy_above_hull_meV_per_atom": 5, "magnetic_order": "none"}, "notes_on_the_results": {"notes": ["The parameters are for atoms at rest. Velocities are for the γ ray of 73 keV. The splitting has the sign of eQVzz, for the ground level's tabulated quadrupole moment Q of +751 mb (Stone, IAEA, INDC(NDS)-0833, 2021).", "At Ir, a coarser mesh of k-points changes the quadrupole splitting by 0.02 mm/s.", "By Löwdin's projections in the DFT code, Ir's d orbitals hold 8.17 electrons, and dxy + dx²−y² − (dxz + dyz)/2 − dz² is 0.00, with z along the axis of Vzz. These counts move charge from anions to cations, so they compare only between sites with like neighbours, and to about 0.03 electron. A positive imbalance makes Vzz more positive, but uneven p orbitals, which aren't counted, often outweigh it.", "The isomer shift is against Ir metal, from the density at the nucleus by a straight line that is fitted to the measured shifts of 7 sites. So few sites make the known error itself unsure, and five of them are complex ions, which we calculated in salts of our own choice."]}, "run_times": {"this_property": ["r²SCAN single point with electric field gradients (12 atoms, 960 k-points): 2.2 min on 4 vCPUs (Intel Xeon).", "r²SCAN single point with electric field gradients on a coarser k-mesh as a check (12 atoms, 480 k-points): 70 s on 4 vCPUs (Intel Xeon).", "r²SCAN single point (12 atoms, 480 k-points): 25 s on 16 vCPUs (AMD EPYC).", "Together these used 20 vCPU-minutes."]}}